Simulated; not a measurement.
{"formula": "Cs5SiAs3", "space_group": "Pnma", "property": "electric field gradients and quadrupole couplings", "method": {"name": "r²SCAN+rVV10", "program": "dft", "known_error": "In our tests on 74 crystals, 83 quadrupole couplings of various elements lay typically 10% from the measured ones, and within 25% four times in five, though small ones can be far off."}, "notes": ["The gradients are for atoms at rest. Vzz is the tensor's principal value of largest size. A coupling is the size of eQVzz/h, for the isotope's tabulated quadrupole moment Q (Stone, IAEA, INDC(NDS)-0833, 2021). A site's number counts its element's sites in the structure's order."], "caution": "Some of these results are doubtful; see the notes after them.", "values": {"sites": {"Cs1": {"Vzz_1e21_V_per_m2": 2.45, "asymmetry": 0.04, "isotope": "133Cs", "quadrupole_coupling_size_MHz": 0.204, "highest_NQR_line_MHz": 0.044}, "Cs2": {"Vzz_1e21_V_per_m2": 6.18, "asymmetry": 0.58, "isotope": "133Cs", "quadrupole_coupling_size_MHz": 0.512, "highest_NQR_line_MHz": 0.106}, "Cs3": {"Vzz_1e21_V_per_m2": 4.98, "asymmetry": 0.14, "isotope": "133Cs", "quadrupole_coupling_size_MHz": 0.413, "highest_NQR_line_MHz": 0.088}, "Cs4": {"Vzz_1e21_V_per_m2": -9.63, "asymmetry": 0.94, "isotope": "133Cs", "quadrupole_coupling_size_MHz": 0.799, "highest_NQR_line_MHz": 0.155}, "Cs5": {"Vzz_1e21_V_per_m2": 7.67, "asymmetry": 0.4, "isotope": "133Cs", "quadrupole_coupling_size_MHz": 0.636, "highest_NQR_line_MHz": 0.134}, "Si": {"Vzz_1e21_V_per_m2": 5.27, "asymmetry": 0.08}, "As1": {"Vzz_1e21_V_per_m2": -15.2, "asymmetry": 0.54, "Vzz_axis": "at 88° to its shortest bond (to Si)", "isotope": "75As", "quadrupole_coupling_size_MHz": 114, "highest_NQR_line_MHz": 59.7}, "As2": {"Vzz_1e21_V_per_m2": -13.0, "asymmetry": 0.57, "Vzz_axis": "at 88° to its shortest bond (to Si)", "isotope": "75As", "quadrupole_coupling_size_MHz": 97.8, "highest_NQR_line_MHz": 51.5}, "As3": {"Vzz_1e21_V_per_m2": -13.9, "asymmetry": 0.89, "Vzz_axis": "at 88° to its shortest bond (to Si)", "isotope": "75As", "quadrupole_coupling_size_MHz": 105, "highest_NQR_line_MHz": 59.0}}}, "structure": {"cell": {"a": 14.36, "b": 6.036, "c": 15.711}, "sites": [["Cs", "4c", 0.0502, 0.25, 0.1586], ["Cs", "4c", 0.0643, 0.25, 0.455], ["Cs", "4c", 0.1231, 0.25, 0.6883], ["Cs", "4c", 0.2788, 0.25, 0.2986], ["Cs", "4c", 0.3554, 0.25, 0.5513], ["Si", "4c", 0.261, 0.25, 0.9353], ["As", "4c", 0.103, 0.25, 0.915], ["As", "4c", 0.3084, 0.25, 0.0742], ["As", "4c", 0.3665, 0.25, 0.8248]], "relaxed_in": "r²SCAN+rVV10", "starting_structure": "a measured one from the Crystallography Open Database"}, "ground_state": {"method": "r²SCAN+rVV10", "program": "dft", "energy_above_hull_meV_per_atom": 0, "magnetic_order": "none"}, "notes_on_the_results": {"notes": ["By Löwdin's projections, As1's p orbital along the axis of Vzz holds 1.44 electrons, and the two across it 1.19 each on average; As2's p orbital along the axis of Vzz holds 1.44 electrons, and the two across it 1.19 each on average; As3's p orbital along the axis of Vzz holds 1.46 electrons, and the two across it 1.20 each on average. These counts move charge from anions to cations, so they compare only between sites with like neighbours, and to about 0.03 electron. In our tests such counts followed large changes of a gradient, but not always those of about 10%.", "Where the asymmetry is near 1, Vzz's sign and axis say little.", "The remaining notes are on the crystal's structure and ground state.", "At its size, the gap in r²SCAN+rVV10 is typically 20 to 40% too narrow, by our tests, and can be under half the real one."]}, "run_times": {"this_property": ["r²SCAN+rVV10 single point with electric field gradients (36 atoms, 36 k-points): 27 s on 16 vCPUs (AMD EPYC).", "r²SCAN+rVV10 single point (36 atoms, 36 k-points): 58 s on 16 vCPUs (AMD EPYC).", "Together these used 23 vCPU-minutes."]}}